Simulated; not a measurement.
{"formula": "LaZnAl", "space_group": "Ima2", "property": "plasma frequency and Fermi velocity", "method": {"name": "r²SCAN", "program": "The DFT code and BoltzTraP2 26.3.1", "known_error": "In our tests on 28 metals, its plasma frequencies missed the measured ones by 13% in the median and were mostly too high, most of all in the magnets Fe and FeSn, at 1.7 and 2.6 times the measured."}, "notes": ["BoltzTraP2 interpolated the bands from 1619 irreducible k-points. The sums over the Fermi surface are at 300 K, without spin–orbit coupling. The plasma frequency is Drude's, unscreened. All electrons are taken to have one mean free path λ, which isn't calculated. Correlations that make electrons heavier are left out."], "caution": "The crystal's structure or ground state is in some doubt; see the notes after the results.", "values": {"plasma_frequency_eV": 2.0, "rms_fermi_velocity_1e5_m_per_s": 3.48, "resistivity_times_mean_free_path_1e-16_ohm_m2": 46.3, "lowest_plasma_frequency_eV": 1.82, "highest_plasma_frequency_eV": 2.29, "resistivity_times_mean_free_path_along_best_axis_1e-16_ohm_m2": 36.8, "resistivity_times_mean_free_path_along_worst_axis_1e-16_ohm_m2": 54.1}, "structure": {"cell": {"a": 4.711, "b": 7.584, "c": 7.746}, "sites": [["La", "4b", 0.25, 0.2074, 0], ["Zn", "4b", 0.25, 0.5848, 0.1827], ["Al", "4b", 0.25, 0.5902, 0.8068]], "relaxed_in": "r²SCAN", "starting_structure": "a calculated one from the Alexandria database"}, "ground_state": {"method": "r²SCAN", "program": "dft", "energy_above_hull_meV_per_atom": 8, "magnetic_order": "none"}, "notes_on_the_results": {"notes": ["The plasma frequency is 2.29 eV along b, 1.87 along a and 1.82 along c, with a root mean square of 2.00. On their own k-mesh, these sums have 0.29 states per eV and atom at the Fermi level.", "The resistivity times λ is 36.8 × 10⁻¹⁶ Ω m² along b, 52.2 along c and 54.1 along a, with a harmonic mean of 46.3.", "The remaining notes are on the crystal's structure and ground state.", "Another structure of this formula, one from the Materials Project in space group C2/m, lies 5 meV per atom below the crystal."]}, "run_times": {"this_property": ["r²SCAN single point with band energies (6 atoms, 320 k-points, bands at 106 k-points): 42 s on 4 vCPUs (Intel Xeon).", "r²SCAN single point with band energies, 6 runs (6 atoms, 320 k-points): from 6 s (bands at 231 k-points) to 28 s (bands at 320 k-points) on 16 vCPUs, summing to 92 s.", "BoltzTraP2, band interpolation and Boltzmann transport, 4 runs (6 atoms, 4 bands): from 4 s (662 irreducible k-points) to 30 s (1,619 irreducible k-points) on 4 vCPUs, summing to 48 s.", "Together these used 31 vCPU-minutes."]}}